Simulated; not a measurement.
{"formula": "Rb5TlCl6", "space_group": "C2/m", "property": "lattice thermal conductivity", "of": {"temperature_K": 600}, "method": {"name": "the phonons' Boltzmann equation with three-phonon, four-phonon and isotope scattering, and wave-like tunnelling between branches, on forces from r²SCAN+rVV10", "program": "The DFT code, phono3py 4.13 and FourPhonon 1.3, with our own scripts for the force constants", "known_error": "In our tests near 300 K, some in PBEsol, crystals that were too anharmonic for this method or had imaginary modes came out at 0.3 to 4 times the measured value."}, "notes": ["The crystal is taken as perfectly ordered, and any mixing of its elements on one kind of site, as in a solid solution, would usually lower the conductivity, and greatly if their masses differ widely.", "An element's sites are numbered in the order in which the structure lists them.", "Wavevectors q are in the reciprocal axes of the conventional cell. After ≡ comes the shortest equivalent one.", "The vibrations are calculated without spin–orbit coupling, which can shift them with such heavy atoms.", "The remaining notes are on the crystal's structure and ground state.", "Without spin–orbit coupling, the gap in r²SCAN+rVV10 of a halide of Tl or Pb is typically about 10% too narrow.", "With spin–orbit coupling a gap in r²SCAN+rVV10 is usually too narrow, so it needn't be nearer the real one than the gap without."], "caution": "Some of these results are doubtful; see the notes after them.", "values": {"conductivity_W_per_m_K": null}, "structure": {"cell": {"a": 7.978, "b": 13.817, "c": 7.976, "beta": 109.47}, "sites": [["Rb", "2a", 0, 0, 0], ["Rb", "4g", 0, 0.3337, 0], ["Rb", "4h", 0, 0.1668, 0.5], ["Tl", "2d", 0, 0.5, 0.5], ["Cl", "4i", 0.2524, 0, 0.7477], ["Cl", "8j", 0.248, 0.3349, 0.7486]], "relaxed_in": "r²SCAN+rVV10", "starting_structure": "a calculated one from the Alexandria database"}, "ground_state": {"method": "r²SCAN+rVV10", "program": "dft", "energy_above_hull_meV_per_atom": 10, "magnetic_order": "none"}, "notes_on_the_results": {"notes": ["The conductivity isn't settled, since in displacements as large as thermal motion's at 600 K the cubic forces are 53.8% of the harmonic ones, and we trust force constants of the lattice at rest only up to 30%. The fitted force constants give no imaginary phonon.", "Its phonons' widths are on average 20.2% of their frequencies, counting none as over 100%, where we trust this perturbation theory only up to 8%. Without four-phonon scattering, whose calculated rates are unsure once they are so high, the mean width would be 8.8%. The solution itself came to 0.60 W/(m K), as a mean over directions. That and the figures below may be far off, and count as no values. In our tests, crystals that were too anharmonic mostly came out at 0.4 to 0.9 times their measured conductivities, but CuI at 4 times. The force constants were fitted to the forces in 118 randomly displaced supercells, with Born charges found by perturbation theory with r²SCAN.", "By direction, the solution came to 0.61 W/(m K) along a, 0.58 along b and 0.62 along c, and its principal values are 0.56, 0.58 and 0.65. The lowest lies 30° from the normal to b and c.", "The heat capacity is 1.19 MJ/(m³ K). In displacements as large as classical thermal motion's, the cubic forces are 54% of the harmonic ones. The strongest bonds set that figure, which says little of a loosely held atom. Over all the modes, most of which carry little heat, the phonons' widths are on average 20.2% of their frequencies, and would be 8.8% without four-phonon scattering. Four-phonon collisions make 28% of the scattering of those that carry the heat.", "Half of the heat is carried by phonons below 26 cm⁻¹, and nine tenths below 71, in a spectrum that reaches 178. Half is carried by free paths of over 5.6 nm, in modes that hold 2.0% of the heat capacity. Half is carried by phonons that are faster than 1.5 km/s, and half by those that live longer than 2.9 ps. These medians follow whichever modes still carry the heat, so more scattering can raise them.", "By frequency, in steps of 10 cm⁻¹ from zero, the shares of the heat are 7, 26, 26, 12, 6, 6, 7, 4 and 2%, with 3% above 90. By branch, counted from the lowest at each wavevector, the first 6 carry 34, 22, 10, 4, 3 and 3%, and the other 30 together 24%.", "These are the 8 modes with the largest shares of the heat on this mesh of 810 wavevectors, each with its number of equivalent wavevectors, its frequency, speed and lifetime, and their joint share: branch 1 at q = (0, 1/5, 1/9), ×4, 8 cm⁻¹, 1.5 km/s, 35 ps, 1.6%; branch 1 at q = (1/9, 1/5, 0), ×4, 8 cm⁻¹, 1.4 km/s, 36 ps, 1.6%; branch 1 at q = (0, 1/5, 0), ×2, 5 cm⁻¹, 1.0 km/s, 100 ps, 1.4%; branch 2 at q = (0, 1/5, 1/9), ×4, 12 cm⁻¹, 3.0 km/s, 6.6 ps, 1.3%; branch 3 at q = (0, 0, 1/9), ×2, 13 cm⁻¹, 2.7 km/s, 14 ps, 1.2%; branch 2 at q = (1/9, 1/5, 0), ×4, 12 cm⁻¹, 3.0 km/s, 6.2 ps, 1.2%; branch 3 at q = (1/9, 0, 0), ×2, 13 cm⁻¹, 2.6 km/s, 14 ps, 1.2%; branch 2 at q = (1/9, 0, −1/9), ×2, 6 cm⁻¹, 1.0 km/s, 78 ps, 1.0%. The modes nearest Γ also stand for the longer waves that the mesh misses, so their shares, and those of the lowest frequencies, depend on the mesh. The four-phonon rates are sampled at random, so the lifetime and share of a mode that is scattered mostly that way can be far off.", "It would be 28% higher without four-phonon scattering, the same with one isotope of each element, and the same by relaxation times. Tunnelling between modes gives 40% of it, or 0.24 W/(m K), which is left out of the shares of the heat above. Our own correction for the longest sound waves, which phono3py's mesh samples poorly, gives 5% of the conductivity. In grains of 100 nm, whose walls scatter every phonon, it is 0.56 W/(m K), or 93% as much. That includes 0.24 W/(m K) of tunnelling, which was calculated again with the walls' scattering added to the modes' widths. Of the heat in those grains, tunnelling aside, half is carried below 28 cm⁻¹ and nine tenths below 73, and the lowest three branches carry 64%. With tunnelling, the conductivity within such a grain is 0.57 W/(m K) along a, 0.54 along b and 0.59 along c. Tunnelling isn't calculated again for the mean values without four-phonon scattering and with one isotope of each element, but is held at 0.24 W/(m K).", "By the fitted force constants, the lowest optical mode at Γ is 44 cm⁻¹, moving the atoms mostly along c, with 69% of its kinetic energy on Tl and 24% on Rb (20% on Rb3); and the lowest mode of the waves that double the cell, at the zone-boundary point q = (1, 0, 0) ≡ (0, 1, 0), is 25 cm⁻¹, with 51% of its kinetic energy on Tl, 29% on Rb (16% on Rb1) and 20% on Cl (15% on Cl1). Under 40 cm⁻¹ the fit can be off by tens of cm⁻¹, and can hide a weak instability. A mode can be low because its atoms are heavy, so these shares needn't show which atom is held most loosely.", "At 600 K its phonons are strongly damped. Heat then also shifts their frequencies, which is left out, and can change the value by a third or more. This cell is nearly made up of copies of a smaller one, whose branches it folds together, so tunnelling's share isn't settled. In our test, on structures that a learned potential relaxed and with its forces, practically pure MgO, Si and AlN in cells of 16 to 64 atoms got 11 to 25% less conductivity than in their own cells, and up to 22% of it counted as tunnelling, against under 1%.", "A separate calculation of its harmonic spectrum, by frozen waves, found no imaginary mode at its own wavevectors."]}, "run_times": {"this_property": ["Drawing of randomly displaced supercells: 1 s on 4 vCPUs (AMD EPYC).", "r²SCAN+rVV10 single point, 102 runs: from 4 s (36 atoms, 4 k-points) to 28 s (60 atoms, 4 k-points) on 16 vCPUs, summing to 24 min.", "r²SCAN+rVV10 single point, 20 runs: from 22 s to 52 s (both of those: 48 atoms, 2 k-points) on 4 vCPUs (Intel Xeon), summing to 12 min.", "r²SCAN DFPT permittivity and Born charges with their ground state (12 atoms, 3×3×3 k-mesh, further k-points of its own for the field's response): 26 s on 16 vCPUs (Intel Xeon).", "phono3py and FourPhonon, phonon Boltzmann transport with three-phonon scattering and randomly sampled four-phonon processes, after a fit of force constants to given forces (12 atoms, 810 three-phonon q-points): 6.3 min on 16 vCPUs (Intel Xeon).", "Together these used 9.0 vCPU-hours."]}}